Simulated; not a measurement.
{"formula": "CaNi2Ga2", "space_group": "I4/mmm", "property": "magnetocrystalline anisotropy and orbital moments", "method": {"name": "r²SCAN with spin–orbit coupling, in the projected form, by second variation, summed by tetrahedra", "program": "dft", "known_error": "On 20 ferromagnetic metals in our tests, given their measured structures and orders, it had the measured easy direction for 16 and the anisotropy constant within a factor of two for 10, but another order can reverse its sign. r²SCAN has no unique form for spins that can tilt. On 60 random magnets with small cells, in the DFT code but with smearing, older PAW data and coarser k-meshes, the spin–orbit part in its multicollinear form, which we trust less, differed from the projected form's by a median of 21%, and had the other sign for 6. In the projected form, second variation came within 10% of self-consistent runs for 56 of the 58 of those that had both."}, "notes": ["The anisotropy is for 0 K, and includes the dipolar energy. We haven't tested the orbital moments against measurements."], "caution": "The crystal's structure or ground state is in some doubt; see the notes after the results.", "structure": {"cell": {"a": 3.997, "c": 10.356}, "sites": [["Ca", "2a", 0, 0, 0], ["Ni", "4d", 0, 0.5, 0.25], ["Ga", "4e", 0, 0, 0.3709]], "relaxed_in": "r²SCAN", "starting_structure": "a calculated one from the Alexandria database"}, "values": {"anisotropy_constant_MJ_per_m3": 0.022, "anisotropy_energy_meV_per_magnetic_atom": 0.0057, "easy_axis": "c", "direction_is_clear_of_the_k_point_error": true, "orbital_moments_μB": {"spins along c": {"Ni": 0.022}, "spins along a": {"Ni": 0.01}}}, "ground_state": {"method": "r²SCAN", "program": "dft", "energy_above_hull_meV_per_atom": 52, "magnetic_order": "antiferromagnetic", "kind_of_order_is_decided_in_this_method": false}, "notes_on_the_results": {"notes": ["In the calculated order, spins are parallel out to 4.00 Å, and opposed in all of the Ni–Ni pairs at 5.18 Å and in none at 5.65 Å. The real crystal's pattern can be another.", "Spin–orbit coupling is added to the collinear state by second variation. In r²SCAN the spin moments within atomic spheres are Ni ±0.24 μB.", "The easy axis is c. Spins at right angles to it, along a, cost 0.0057 meV per magnetic atom more, so K = 0.0220 MJ/m³, to within about 0.0098 from the k-points and how they are summed.", "In meV per magnetic atom, the energy along a less that along c is made of +0.0061 from spin–orbit coupling in second variation with smearing, +0.0002 from removing the smearing and −0.0006 from the dipolar fields between the atoms (without a sample's shape). Half the change in each element's spin–orbit energy is Ca −0.0001, Ni +0.0011, Ga +0.0049. That splits what two elements cause together equally between them, and would add up to the first part if second order were exact.", "Orbital moments are means over a site's atoms, projected on orthogonalised (Löwdin) atomic orbitals, in second variation, and positive where parallel to the atom's spin.", "The dipolar part is summed over the spin density of the run without spin–orbit coupling. It leaves out each atom's field on itself, taking an atom to be all the points that lie nearest to it.", "In its projected form, r²SCAN sees the spin density only along the direction that is being tested, so a tilt of the spins away from that direction has no exchange field.", "The finest k-mesh has 2,304 points. The directions' energies are summed on it by tetrahedra, which have no smearing but converge more slowly with the k-mesh. The density, the spin and orbital moments and the elements' shares have a Gaussian smearing of 0.1 eV. The PAW data and the cutoff, of 528 eV, are the defaults of the DFT code.", "The remaining notes are on the crystal's structure and ground state.", "The magnetic order is undecided, since the lowest states are too close to rank with confidence. DFT often gives a metal weak moments that the real one lacks, so this one's may not be real."]}, "run_times": {"this_property": ["r²SCAN single point (10 atoms, 288 k-points, spin-polarised): 18 s on 4 vCPUs (Intel Xeon).", "NumPy and SciPy, dipolar sum over the spin density: 4 s on 4 vCPUs (Intel Xeon).", "r²SCAN single point with force-theorem magnetic anisotropy, continued from the converged state (10 atoms, 288 k-points, 2,304-point k-mesh for the non-self-consistent bands, spin-polarised): 3.7 min on 4 vCPUs (Intel Xeon).", "Together these used 16 vCPU-minutes."]}}